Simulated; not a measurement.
{"formula": "SrEuI2F2", "space_group": "P4mm", "property": "Mössbauer parameters", "of": {"nucleus": "151Eu"}, "method": {"name": "r²SCAN+rVV10", "program": "dft", "known_error": "In our tests its isomer shifts missed 26 measured ones by 1.3 mm/s on average, of a range of 14."}, "notes": ["The parameters are for atoms at rest. Velocities are for the γ ray of 21.54 keV. The coupling is eQVzz, for the ground level's tabulated quadrupole moment Q of +903 mb (Stone, IAEA, INDC(NDS)-0833, 2021).", "The isomer shift is against EuF₃, from the density at the nucleus by a straight line that is fitted to the measured shifts of 26 sites. It spreads the shifts of Eu(II) about half as widely again as they are measured. For Eu(III) it has held only in oxides and a fluoride. Beside Cl and Br, r²SCAN left that ion partly divalent, and its shift 4 mm/s too low. We haven't compared this nucleus's calculated couplings with measured ones.", "Spin–orbit coupling is left out, which can move the gradients at and beside Eu and I. In our tests it moved some heavy elements' by next to nothing, and Bi's in Bi₂Se₃ by over half.", "The gradients are those of the magnetic state, whose order, uneven filling of the orbitals or slight distortion can give a site a gradient or an asymmetry that the structure's symmetry forbids.", "The line was fitted to shifts from −13.6 to +0.8 mm/s, so one outside that range may be further off.", "The remaining notes are on the crystal's structure and ground state.", "r²SCAN can make the volume of a compound of divalent Eu 5% too small.", "r²SCAN puts europium's filled 4f states too high, so the real gap may be much wider than r²SCAN's.", "With spin–orbit coupling a gap in r²SCAN+rVV10 is usually too narrow, so it needn't be nearer the real one than the gap without.", "r²SCAN+rVV10 can choose the wrong magnetic order, or give one to a crystal that really has none."], "caution": "The crystal's structure or ground state is in some doubt; see the notes after the results.", "structure": {"cell": {"a": 4.221, "c": 8.777}, "sites": [["Sr", "1a", 0, 0, 0], ["Eu", "1b", 0.5, 0.5, 0.3053], ["I", "1a", 0, 0, 0.4808], ["I", "1b", 0.5, 0.5, 0.8167], ["F", "2c", 0.5, 0, 0.151]], "relaxed_in": "r²SCAN+rVV10", "starting_structure": "a calculated one from the Open Quantum Materials Database"}, "values": {"sites": {"Eu": {"isomer_shift_mm_per_s": -14.3, "quadrupole_coupling_mm_per_s": 10.34, "Vzz_1e21_V_per_m2": 8.23, "asymmetry": 0, "Vzz_axis": "along c"}}}, "ground_state": {"method": "r²SCAN+rVV10", "program": "dft", "energy_above_hull_meV_per_atom": 0, "magnetic_order": "ferromagnetic", "kind_of_order_is_decided_in_this_method": false}, "notes_on_the_results": {"notes": ["No hyperfine field is given, since in our tests at Eu and Gd its contact part was 3 to 8 times the whole measured field.", "The remaining notes are on the crystal's structure and ground state.", "The magnetic order is undecided, since the lowest states are too close to rank with confidence.", "The gap depends on the order: in r²SCAN+rVV10 and on the same k-points, another state, with opposed spins and no net moment, has a gap that is 0.10 eV wider."]}, "run_times": {"this_property": ["r²SCAN+rVV10 single point with electric field gradients (6 atoms, 392 k-points, spin-polarised): 56 s on 4 vCPUs (Intel Xeon)."]}}